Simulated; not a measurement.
{"kind": "the pinning of a ferroelectric domain wall by a point defect", "material": "Hf₀.₅Zr₀.₅O₂ (ordered, in planes that alternate along c)", "phase": "the polar orthorhombic phase (Pca2₁), with its long axis a, its polar and spacer layers of oxygen stacked along b, and its polar axis c. Its non-polar parent is taken as the cubic fluorite", "condition": "on its own relaxed lattice", "wall": "180° wall on (110), with the tetragonal pattern reversed and the polar layers in register", "domains": "B is A under the operation (a,b,−c) about a cation's site of the cubic fluorite. The tetragonal pattern is the oxygen columns' alternating shift along a.", "route": "As the wall moves, the threefold oxygens pass through the cations' plane, into the next tetrahedron along c.", "defect": "a proton bound to O, with a charge of +1", "site": "at (0.25, 0.25, 0.25) of the non-polar parent's cell. The oxygen's site has 4 cation neighbours in A and 4 in B", "method": "Plane-wave PAW DFT at 0 K, with no applied field and no zero-point energy, in our DFT code, whose builds are named with the runs below. The main method is r²SCAN+rVV10, on whose forces the structures were relaxed. The periodic cell has 216 sites and two walls, and is 33 Å long. Its vectors are held at the clean cell's, midway through a step. The defect repeats every 8.9 Å along the wall, one to 74 Å², and every energy is for that area. A uniform background balances its charge, with no correction. Its images make a charged sheet, whose field can attract a wall that is more polarisable than a domain. One wall was put at 4 places, 3.6 Å apart. At each, the defect began on its own site, wherever the switching had carried that, and its diffusion wasn't searched. Deep in a domain the defect lies 10.0 Å or more from either wall. Each time DFT relaxed it, the learned potential PET-MAD then relaxed 11 shaken copies, and DFT tried the lowest other forms that it found, and those from the wall's other places, if any. PET-MAD also relaxed up to 16 starts each time with one nearby oxygen moved by about 1 Å. DFT tried up to three low forms from those, and any like forms from the other places, short of a hop, which lowered none of the structures. A wall's stated distance leaves out any slide or lean of under a fifth of a step. At its lowest place, the host's moves and any empty site count from a clean cell whose wall lies only about there, which can shift them by 0.1 Å or more. A climbing elastic band joins each place to the next. It began on the clean wall's path, and on another too where PET-MAD found a lower one from other orders of the moving rows. The values in r²SCAN, PBEsol, LDA and HSE06 are single points on the main method's structures, stretched to each one's own lattice, which tend to agree better than separate relaxations would. Our DFT code's energies are on a shifted 2×2×1 k-mesh, at a cutoff of 540 eV (510 in HSE06). Its search for lower electronic states was on for each of those points, which were closed shells, without spin.", "numerical_checks": "For 55 cases in AlN, GaN and ZnO, a cell of 1.5 or 2 times the area, with longer columns, changed 54 bindings by 0.012 eV on average (7% of their mean size, and 0.15 eV at most, though some under 0.04 eV rose by half or more), and one by 0.22 eV, or 46% (GaN's N vacancy with a charge of +3, which took another form in the wider cell). But the barrier through the defect, less the clean wall's, fell in 46 of the 47 that have one, on average by about 100% of its mean size, and in nine enough to change its sign. For three defects in PbTiO₃, at 2.25 times the area, those two changes were 27% and 87%. For six at HfO₂'s Pbca wall, at twice the area, they were 7% and 104%, and for a charged vacancy the second changed sign. At another of HfO₂'s (010) walls three bindings fell by 8 to 38%, most for a charged vacancy that had held the wall partway through a step. So barriers, and such bindings, hold only for the cell that is named. Other walls of fluorites, and the niobates, hadn't been compared so. In 16 cases VASP's bindings on the same structures differed by 4% on average. Three times as many shaken copies changed none of 15 defects in AlN, HfO₂ and PbTiO₃ by over 1 meV, but shakes can miss a lower form altogether. Only fluorites can have had such starts, and the method says if they did. ", "lab_check": "No measured wall energy, barrier or binding energy was found for HfO₂ or ZrO₂, so these values are unchecked. Of the first twelve 180° walls calculated in Hf₀.₅Zr₀.₅O₂, the main method's lowest is the one that is locally Pbca, which is the one that has been imaged (PMC8814215). That is a weak test, since earlier calculations agree. A preprint's line scans find more La at two of HfO₂'s walls than in the domains (arXiv:2603.15041), and our mark, set beforehand, was that La paired with a vacancy binds by over 0.05 eV at more than half of the walls. It does so at four of the six that were calculated, one of them by only 0.07 eV, and the other two give no binding, since the vacancy hops. That too is weak, as it tests only a sign, and our rule for telling a hop was settled after those runs.", "doubts": ["Some of these results are doubtful; see the notes after them."], "frame": "The wall lies in the xy plane, with the domain A above it and B below, and a step moves it upwards, so that B grows. From the non-polar parent, A's cations are shifted against its anions towards +x, and B's towards −x, and at a 90° wall both towards +z as well. A row is a line of atoms along x.", "clean_wall's_barrier_eV": {"r²SCAN+rVV10": 0.245, "r²SCAN": 0.262, "PBEsol": 0.256, "LDA": 0.257, "HSE06": 0.283}, "as_the_wall_passes": {"states": ["defect deep in A, after a hop", "wall 4.6 Å below the proton's anion", "top of band 1, after a hop", "wall 0.9 Å below the proton's anion, after a hop", "top of band 2", "wall 2.7 Å above the proton's anion", "top of band 3", "wall 6.3 Å above the proton's anion", "defect deep in B, after a hop"], "energies_eV": {"r²SCAN+rVV10": [0.0, 0.567, 0.575, -0.026, 0.716, 0.305, 1.031, 0.927, 0.041], "r²SCAN": [0.0, 0.558, 0.574, -0.02, 0.699, 0.301, 1.025, 0.935, 0.039], "PBEsol": [0.0, 0.488, 0.463, -0.021, 0.694, 0.24, 1.003, 0.9, 0.031], "LDA": [0.0, 0.483, 0.438, -0.029, 0.704, 0.208, 1.009, 0.905, 0.032], "HSE06": [0.0, 0.561, 0.585, -0.02, 0.702, 0.311, 1.044, 0.95, 0.029]}}, "in_r²SCAN+rVV10": {"clean_wall_energy_mJ_per_m2": 163, "single_domain": {"lattice_Å": {"a": 5.251, "b": 5.039, "c": 5.063}, "change_of_polarisation_as_the_wall_passes_by_Berry_phases_µC_per_cm2": 134.4}, "deep_in_A": {"note": "The defect has left its named site here."}, "deep_in_B": {"note": "The defect has left its named site here."}, "at_the_lowest_of_the_wall's_places": {"note": "The defect has left its named site here."}}, "from_the_last_filled_level_to_the_first_empty_one_on_the_k-mesh_deep_in_A_deep_in_B_and_at_the_lowest_place_eV": {"about": "The charged sheet bends the bands across this cell, which can narrow these by 1 eV or more, and in a squat cell its images can widen them. So they're neither the crystal's gap nor a lone defect's level.", "r²SCAN+rVV10": [4.38, 4.4, 4.4], "HSE06": [5.46, 5.48, 5.49], "with_the_walls_and_no_defect": {"r²SCAN+rVV10": 4.6, "HSE06": 5.71}}, "structure_in_r²SCAN+rVV10": {"about": "The atoms within 3.9 Å of the defect at the lowest of the wall's places, in Å from it. It has hopped there, and a vacancy's centre is still its old site.", "atoms": ["H 0.000 0.000 0.000", "O 0.378 -0.888 -0.122", "O -1.231 1.704 -0.174", "O 1.272 1.755 -0.062", "O 0.586 0.353 2.202", "O -1.938 -0.609 1.331", "Hf -0.035 -1.622 1.848", "O -1.322 0.207 -2.202", "O 1.188 0.153 -2.281", "Zr 2.538 0.107 -0.486", "Hf -0.194 -1.600 -2.143", "Zr -2.663 0.052 -0.464", "Hf 0.032 1.914 -1.945", "Hf 0.012 2.230 1.577", "O -2.273 -1.873 -1.162", "O 3.117 -0.583 1.331", "O 2.761 -1.852 -1.125", "O -0.297 -3.403 -1.269", "O -1.882 1.880 2.564", "O 1.278 -3.246 1.262", "O -1.246 -3.278 1.462"]}, "notes_on_the_results": {"doubts": ["In 4 of the 9 states, which are marked below, the proton has left the named anion, or the proton is hopping between two oxygens. Their energies include that hop, so no binding, barrier or difference between the domains is given that would rest on them.", "The clean barrier in this cell is 20% above that of the same wall in its narrowest cell, for equal areas.", "Band 2 passes a form that lies at least 90 meV below both its ends (11% of its height), which the values leave out.", "Band 3 has more humps than its images resolve, so a lower form or path may have been missed.", "Band 3 passes a form that lies at least 335 meV below both its ends (32% of its height), which the values leave out.", "Band 2 has a well on its way. Between its images the highest climbs, upwards and downwards, are 0.83 and 0.41 eV in r²SCAN+rVV10, while the other values count only its top and its ends.", "Band 3 has a well on its way. Between its images the highest climbs, upwards and downwards, are 1.06 and 0.34 eV in r²SCAN+rVV10, while the other values count only its top and its ends."]}, "run_times": ["r²SCAN+rVV10 relaxation of the unit cell in our DFT code, with starts or steps proposed by the learned potential PET-MAD, and its Berry phases (12 atoms): 55 s on 8 vCPUs (AMD EPYC).", "r²SCAN+rVV10 relaxations and elastic bands of a clean wall in our DFT code, with starts or steps proposed by the learned potential PET-MAD and a rough term for long-range fields (108 atoms): 1,569 s on 16 vCPUs (AMD EPYC).", "r²SCAN+rVV10 single points in our DFT code, with a search for lower electronic states, 3 runs (108 to 217 atoms): 423 to 2,542 s each on 16 vCPUs (AMD EPYC, Intel Xeon).", "r²SCAN+rVV10 relaxations and elastic bands of the clean wall in the defect's cell, in our DFT code, with starts or steps proposed by the learned potential PET-MAD (216 atoms): 3,221 s on 32 vCPUs (AMD EPYC).", "r²SCAN+rVV10 relaxations of the defect with the wall at one place, in our DFT code, with starts or steps proposed by the learned potential PET-MAD, 6 runs (217 atoms): 618 to 1,763 s each on 16 vCPUs (AMD EPYC, Intel Xeon).", "r²SCAN+rVV10 relaxations in our DFT code, where the defect's forms at the wall's places differed, from each other's (217 atoms): 1,843 s on 16 vCPUs (AMD EPYC).", "a search by the learned potential PET-MAD for forms of the defect with one anion moved far, and r²SCAN+rVV10 relaxations in our DFT code of any low ones, 6 runs (217 atoms): 164 to 492 s each on 16 vCPUs (AMD EPYC).", "r²SCAN+rVV10 elastic bands of one step of the wall, in our DFT code, with starts or steps proposed by the learned potential PET-MAD, 3 runs (217 atoms): 4,235 to 6,082 s each on 16 vCPUs (AMD EPYC).", "r²SCAN relaxation of the unit cell in our DFT code, with starts or steps proposed by the learned potential PET-MAD, and its Berry phases (12 atoms): 61 s on 8 vCPUs (AMD EPYC).", "r²SCAN single points in our DFT code, with a search for lower electronic states, 2 runs (216 to 217 atoms): 948 to 4,264 s each on 16 vCPUs (AMD EPYC, Intel Xeon).", "PBEsol relaxation of the unit cell in our DFT code, with starts or steps proposed by the learned potential PET-MAD, and its Berry phases (12 atoms): 62 s on 8 vCPUs (AMD EPYC).", "PBEsol single points in our DFT code, with a search for lower electronic states, 2 runs (216 to 217 atoms): 627 to 654 s each on 16 vCPUs (AMD EPYC, Intel Xeon).", "LDA relaxation of the unit cell in our DFT code, with starts or steps proposed by the learned potential PET-MAD, and its Berry phases (12 atoms): 55 s on 8 vCPUs (AMD EPYC).", "LDA single points in our DFT code, with a search for lower electronic states, 2 runs (216 to 217 atoms): 319 to 626 s each on 16 vCPUs (Intel Xeon).", "HSE06 relaxation of the unit cell in our DFT code, with starts or steps proposed by the learned potential PET-MAD (12 atoms): 60 s on 8 vCPUs (AMD EPYC).", "HSE06 single points in our DFT code, with a search for lower electronic states, 2 runs (216 to 217 atoms): 140 to 256 s each on one H100."]}